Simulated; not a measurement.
{"formula": "AgSiF6", "space_group": "P-1", "property": "electric field gradients and quadrupole couplings", "method": {"name": "r²SCAN", "program": "dft", "known_error": "In our tests on 74 crystals, none a known magnet or with a U, 83 quadrupole couplings lay typically 10% from the measured ones, but small ones can be far off, and in four salts with nearly degenerate d orbitals Fe's Mössbauer splittings were mostly 1.6 to 3 times too large."}, "notes": ["The gradients are for atoms at rest. Vzz is the tensor's principal value of largest size. A site's number counts its element's sites in the structure's order.", "The gradients are those of the magnetic state, whose order, uneven filling of the orbitals or slight distortion can give a site a gradient or an asymmetry that the structure's symmetry forbids. Where it makes a site's atoms differ, the largest is given.", "The remaining notes are on the crystal's structure and ground state.", "r²SCAN can choose the wrong magnetic order, or give one to a crystal that really has none."], "caution": "The crystal's structure or ground state is in some doubt; see the notes after the results.", "values": {"sites": {"Ag": {"Vzz_1e21_V_per_m2": -24.1, "asymmetry": 0.08, "Vzz_axis": "at 86° to its shortest bond (to F)"}, "Si": {"Vzz_1e21_V_per_m2": -3.21, "asymmetry": 0.05}, "F1": {"Vzz_1e21_V_per_m2": 12.9, "asymmetry": 0.11}, "F2": {"Vzz_1e21_V_per_m2": 15.0, "asymmetry": 0.43}, "F3": {"Vzz_1e21_V_per_m2": 14.1, "asymmetry": 0.45}}}, "structure": {"cell": {"a": 4.832, "b": 4.94, "c": 5.177, "alpha": 114.98, "beta": 90.67, "gamma": 117.09}, "sites": [["Ag", "1a", 0, 0, 0], ["Si", "1f", 0.5, 0, 0.5], ["F", "2i", 0.1666, 0.6238, 0.3022], ["F", "2i", 0.2906, 0.1523, 0.7279], ["F", "2i", 0.4299, 0.1549, 0.2808]], "relaxed_in": "r²SCAN", "starting_structure": "a guess, made by putting other elements into another crystal's structure, and relaxing or resizing it with learned potentials"}, "ground_state": {"method": "r²SCAN", "program": "dft", "energy_above_hull_meV_per_atom": 4, "magnetic_order": "ferromagnetic", "kind_of_order_is_decided_in_this_method": false}, "notes_on_the_results": {"notes": ["By Löwdin's projections, Ag's d orbitals hold 9.32 electrons, and dxy + dx²−y² − (dxz + dyz)/2 − dz² is −0.63, with z along the axis of Vzz. These counts move charge from anions to cations, so they compare only between sites with like neighbours, and to about 0.03 electron. A positive imbalance makes Vzz more positive, but uneven p orbitals, which aren't counted, often outweigh it.", "The remaining notes are on the crystal's structure and ground state.", "The magnetic order is undecided, since the lowest states are too close to rank with confidence.", "The gap depends on the order: in r²SCAN and on the same k-points, another state, with opposed spins and no net moment, has a gap that is 0.10 eV wider.", "Without a U, the gap in r²SCAN of a compound with moments on an open d shell can be several times too narrow."]}, "run_times": {"this_property": ["r²SCAN single point with electric field gradients (8 atoms, 448 k-points, spin-polarised): 23 s on 16 vCPUs (AMD EPYC).", "r²SCAN single point (8 atoms, 448 k-points, spin-polarised): 29 s on 16 vCPUs (AMD EPYC).", "Together these used 14 vCPU-minutes."]}}